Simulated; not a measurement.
{"series": "Reduction of M(IV) with 3 × chloride, at a net charge of 0, to M(III), with no proton", "what_changes": "the element M", "about": "These values are gathered from the members' own records, and the series may have further members that aren't given here. A pair of members is compared in the methods that have both. The methods disagree on it if two put it in opposite orders, each by more than any stated margin, and it's otherwise too close to tell if one is within that margin. Signs are counted likewise. A percentage is null where the mean size is within the margin. Agreement between methods doesn't show that they're right.", "quantities": [{"quantity": "standard potential against the hydrogen electrode, in V, with 12 outer waters", "methods_and_checks": ["Single points in def2-TZVPD and SMD water, with any CCSD(T) in a local approximation (DLPNO) and near its basis limit, on B3LYP-D4's structures and vibrations of the lowest forms that a learned potential proposed, at 25 °C. Any CCSD(T) has ωB97M-V's outer waters. All methods share their arrangements, which scatter by about 6 kJ/mol a solute, so small differences between members may be chance. Against 76 potentials that were measured, or follow from measured constants, ωB97M-V's values with 12 outer waters were 0.20 V off on average (34% of their mean size), with a mean error of +0.12. The other methods' average misses were: PBE0-D3(BJ) 0.19, r²SCAN-D4 0.31, CCSD(T) 0.08 (on 12). Between like-charged cases that differ only in the ion or the ligand, the 104 changes were off by 35% of their measured mean size, and 96% of the 83 of 0.2 V or more had the right sign. Within one oxidation state, the 46 changes were off by 14% of their measured mean size, and 100% of the 35 of 0.2 V or more had the right sign. The check of ωB97M-V, whose marks were 0.3 V, 50% and 85%, was passed."], "members": [{"member": "Ti", "note": "[TiCl₃(OH)(H₂O)₂] + e⁻ ⇌ [TiCl₃(OH)(H₂O)₂]⁻.", "ωB97M-V": 0.27, "PBE0-D3(BJ)": 0.08, "r²SCAN-D4": -0.4}, {"member": "Mo", "note": "[MoCl₃(OH)(H₂O)₂] + e⁻ ⇌ [MoCl₃(OH)(H₂O)₂]⁻.", "ωB97M-V": 0.33, "PBE0-D3(BJ)": 0.23, "r²SCAN-D4": -0.02}], "agreement": {"margin": 0.05, "all methods": {"on_each_member's_sign": {"agree": 0, "disagree": 1, "too_close_to_tell": 1}, "on_each_pair's_order": {"agree": 1, "disagree": 0}}, "PBE0-D3(BJ) against ωB97M-V": {"on_each_member's_sign": {"agree": 2, "disagree": 0}, "on_each_pair's_order": {"agree": 1, "disagree": 0}, "mean_difference": -0.145, "mean_absolute_difference_as_percent_of_the_mean_size": 48.3, "mean_absolute_difference_in_changes_between_members_as_percent_of_their_mean_size": 150.0}, "r²SCAN-D4 against ωB97M-V": {"on_each_member's_sign": {"agree": 0, "disagree": 1, "too_close_to_tell": 1}, "on_each_pair's_order": {"agree": 1, "disagree": 0}, "mean_difference": -0.51, "mean_absolute_difference_as_percent_of_the_mean_size": 170.0, "mean_absolute_difference_in_changes_between_members_as_percent_of_their_mean_size": 533.3}}}, {"quantity": "standard potential against the hydrogen electrode, in V, with no outer waters", "methods_and_checks": ["Single points in def2-TZVPD and SMD water, with any CCSD(T) in a local approximation (DLPNO) and near its basis limit, on B3LYP-D4's structures and vibrations of the lowest forms that a learned potential proposed, at 25 °C. Each species' form was chosen by ωB97M-V, allowing for outer waters, and so needn't be its lowest without them, or in another method. Against 76 potentials that were measured, or follow from measured constants, ωB97M-V's values with no outer waters were 0.47 V off on average (83% of their mean size), with a mean error of +0.43. The other methods' average misses were: PBE0-D3(BJ) 0.36, r²SCAN-D4 0.27, LC-ωPBE-D3(BJ) 0.44, CCSD(T) 0.29 (on 12). Between like-charged cases that differ only in the ion or the ligand, the 104 changes were off by 29% of their measured mean size, and 99% of the 83 of 0.2 V or more had the right sign. Within one oxidation state, the 46 changes were off by 18% of their measured mean size, and 100% of the 35 of 0.2 V or more had the right sign. The check of ωB97M-V, whose marks were 0.3 V, 50% and 85%, was missed."], "members": [{"member": "Ti", "note": "[TiCl₃(OH)(H₂O)₂] + e⁻ ⇌ [TiCl₃(OH)(H₂O)₂]⁻.", "ωB97M-V": 0.39, "PBE0-D3(BJ)": -0.02, "r²SCAN-D4": -0.46, "LC-ωPBE-D3(BJ)": 0.32}, {"member": "Mo", "note": "[MoCl₃(OH)(H₂O)₂] + e⁻ ⇌ [MoCl₃(OH)(H₂O)₂]⁻.", "ωB97M-V": 0.29, "PBE0-D3(BJ)": -0.02, "r²SCAN-D4": -0.22, "LC-ωPBE-D3(BJ)": 0.18}], "agreement": {"margin": 0.05, "all methods": {"on_each_member's_sign": {"agree": 0, "disagree": 2}, "on_each_pair's_order": {"agree": 0, "disagree": 1}}, "PBE0-D3(BJ) against ωB97M-V": {"on_each_member's_sign": {"agree": 0, "disagree": 0, "too_close_to_tell": 2}, "on_each_pair's_order": {"agree": 0, "disagree": 0, "too_close_to_tell": 1}, "mean_difference": -0.36, "mean_absolute_difference_as_percent_of_the_mean_size": 105.9, "mean_absolute_difference_in_changes_between_members_as_percent_of_their_mean_size": 100.0}, "r²SCAN-D4 against ωB97M-V": {"on_each_member's_sign": {"agree": 0, "disagree": 2}, "on_each_pair's_order": {"agree": 0, "disagree": 1}, "mean_difference": -0.68, "mean_absolute_difference_as_percent_of_the_mean_size": 200.0, "mean_absolute_difference_in_changes_between_members_as_percent_of_their_mean_size": 340.0}, "LC-ωPBE-D3(BJ) against ωB97M-V": {"on_each_member's_sign": {"agree": 2, "disagree": 0}, "on_each_pair's_order": {"agree": 1, "disagree": 0}, "mean_difference": -0.09, "mean_absolute_difference_as_percent_of_the_mean_size": 26.5, "mean_absolute_difference_in_changes_between_members_as_percent_of_their_mean_size": 40.0}}}]}